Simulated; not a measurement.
{"formula": "PdPaI6", "space_group": "C2/m", "property": "electric field gradients and quadrupole couplings", "method": {"name": "r²SCAN+rVV10", "program": "dft", "known_error": "In our tests on 74 crystals, none a known magnet or with a U, 83 quadrupole couplings lay typically 10% from the measured ones, but small ones can be far off, and in four salts with nearly degenerate d orbitals Fe's Mössbauer splittings were mostly 1.6 to 3 times too large."}, "notes": ["The gradients are for atoms at rest. Vzz is the tensor's principal value of largest size. A coupling is the size of eQVzz/h, for the isotope's tabulated quadrupole moment Q (Stone, IAEA, INDC(NDS)-0833, 2021). A site's number counts its element's sites in the structure's order.", "Spin–orbit coupling is left out, which can move the gradients at and beside Pa and I. In our tests it moved some heavy elements' by next to nothing, and Bi's in Bi₂Se₃ by over half.", "The gradients are those of the magnetic state, whose order, uneven filling of the orbitals or slight distortion can give a site a gradient or an asymmetry that the structure's symmetry forbids. Where it makes a site's atoms differ, the largest is given. An NQR line leaves out the hyperfine field of that order, which would split it.", "The remaining notes are on the crystal's structure and ground state.", "Few compounds of Pa have been made, so a missing competing phase is likelier than usual.", "Without a U, the gap in r²SCAN+rVV10 of a compound with moments on an open d shell can be several times too narrow.", "r²SCAN+rVV10 can choose the wrong magnetic order, or give one to a crystal that really has none."], "caution": "The crystal's structure or ground state is in some doubt; see the notes after the results.", "structure": {"cell": {"a": 7.4, "b": 12.458, "c": 7.88, "beta": 121.78}, "sites": [["Pd", "2a", 0, 0, 0], ["Pa", "2c", 0, 0, 0.5], ["I", "4i", 0.4626, 0, 0.7323], ["I", "8j", 0.0045, 0.1669, 0.2351]], "relaxed_in": "r²SCAN+rVV10", "starting_structure": "a calculated one from the Alexandria database"}, "values": {"sites": {"Pd": {"Vzz_1e21_V_per_m2": null}, "Pa": {"Vzz_1e21_V_per_m2": null}, "I1": {"Vzz_1e21_V_per_m2": 15.7, "asymmetry": 0.1, "Vzz_axis": "towards a neighbouring Pa", "isotope": "127I", "quadrupole_coupling_size_MHz": 262, "highest_NQR_line_MHz": 78.4}, "I2": {"Vzz_1e21_V_per_m2": 31.0, "asymmetry": 0.73, "Vzz_axis": "towards a neighbouring Pd", "isotope": "127I", "quadrupole_coupling_size_MHz": 515, "highest_NQR_line_MHz": 142}}}, "ground_state": {"method": "r²SCAN+rVV10", "program": "dft", "energy_above_hull_meV_per_atom": 37, "magnetic_order": "antiferromagnetic"}, "notes_on_the_results": {"notes": ["In 10²¹ V/m², Vzz comes out as −15.3 (asymmetry 0.06) at Pd. That isn't given as a value, since it's what is left of large parts that cancel, on which our codes have disagreed.", "In 10²¹ V/m², Vzz comes out as −5.72 (asymmetry 0.76) at Pa. That isn't given as a value, since the f shell may be partly filled, and this calculation can't be relied on for which of its orbitals are filled.", "By Löwdin's projections, I1's p orbital along the axis of Vzz holds 1.61 electrons, and the two across it 1.76 each on average; I2's p orbital along the axis of Vzz holds 1.60 electrons, and the two across it 1.74 each on average. These counts move charge from anions to cations, so they compare only between sites with like neighbours, and to about 0.03 electron. In our tests an imbalance of under 0.2 electron followed the gradient poorly.", "The remaining notes are on the crystal's structure and ground state.", "The crystal's relaxation moved far from the starting structure.", "The ground state's band edges weren't searched for again with spin–orbit coupling, so its gap with that may be too wide."]}, "run_times": {"this_property": ["r²SCAN+rVV10 single point with electric field gradients (16 atoms, 60 k-points, spin-polarised): 39 s on 16 vCPUs (Intel Xeon).", "r²SCAN+rVV10 single point (16 atoms, 60 k-points, spin-polarised): 56 s on 16 vCPUs (Intel Xeon).", "Together these used 25 vCPU-minutes."]}}